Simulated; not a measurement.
{"formula": "MgRh3Si7", "space_group": "R-3c", "property": "electric field gradients and quadrupole couplings", "method": {"name": "r²SCAN", "program": "dft", "known_error": "In our tests on 74 crystals, 83 quadrupole couplings of various elements lay typically 10% from the measured ones, and within 25% four times in five, though small ones can be far off."}, "notes": ["The gradients are for atoms at rest. Vzz is the tensor's principal value of largest size. A coupling is the size of eQVzz/h, for the isotope's tabulated quadrupole moment Q (Stone, IAEA, INDC(NDS)-0833, 2021). A site's number counts its element's sites in the structure's order."], "caution": "Some of these results are doubtful; see the notes after them.", "values": {"sites": {"Mg": {"Vzz_1e21_V_per_m2": 0.49, "asymmetry": 0.0, "Vzz_axis": "along c", "isotope": "25Mg", "quadrupole_coupling_size_MHz": 2.36, "highest_NQR_line_MHz": 0.709}, "Rh": {"Vzz_1e21_V_per_m2": -1.74, "asymmetry": 0.14}, "Si1": {"Vzz_1e21_V_per_m2": 3.97, "asymmetry": 0.0}, "Si2": {"Vzz_1e21_V_per_m2": 3.99, "asymmetry": 0.24}}}, "structure": {"cell": {"a": 7.518, "c": 19.754}, "sites": [["Mg", "6b", 0, 0, 0], ["Rh", "18e", 0.3243, 0, 0.25], ["Si", "6a", 0, 0, 0.25], ["Si", "36f", 0.0114, 0.2007, 0.1371]], "relaxed_in": "r²SCAN", "starting_structure": "a calculated one from the Alexandria database"}, "ground_state": {"method": "r²SCAN", "program": "dft", "energy_above_hull_meV_per_atom": 41, "magnetic_order": "none"}, "notes_on_the_results": {"notes": ["At Rh, Si1 and Si2, a coarser mesh of k-points may change the gradient by up to a quarter, or by 0.04 × 10²¹ V/m² where it is small."]}, "run_times": {"this_property": ["r²SCAN single point with electric field gradients, 2 runs (22 atoms): 9 s (7×7×7 k-mesh) and 18 s (9×9×9 k-mesh) on 16 vCPUs (AMD EPYC)."]}}